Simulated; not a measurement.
{"formula": "Rb2(O2)(OH)", "space_group": "Fmmm", "property": "effective masses", "method": {"name": "r²SCAN without spin–orbit coupling or phonons, as the bare bands' conductivity masses, averaged over each edge's carriers at 300 K", "program": "The DFT code and BoltzTraP2 26.3.1"}, "notes": ["A carrier's mass is the harmonic mean over directions.", "The distance to the next band is the least at one k-point, among the states within 0.1 eV of the edge.", "The moments are held in their order, which a real crystal may have lost at 300 K. Another order, even of nearly the same energy, can halve or double a heavy mass.", "Coordinates of k are in the reciprocal axes of the conventional cell.", "The remaining notes are on the crystal's structure and ground state.", "Where the moments lie on non-metals, the gap in r²SCAN can be far narrower than a hybrid functional's.", "r²SCAN can choose the wrong magnetic order, or give one to a crystal that really has none."], "caution": "Some of these results are doubtful; see the notes after them.", "structure": {"cell": {"a": 7.666, "b": 9.01, "c": 11.924}, "sites": [["Rb", "8f", 0.25, 0.25, 0.25], ["Rb", "8g", 0.2116, 0, 0], ["O", "8i", 0, 0, 0.1973], ["O", "16m", 0, 0.1944, 0.4439], ["H", "8i", 0, 0, 0.2781]], "relaxed_in": "r²SCAN", "starting_structure": "a calculated one from the Alexandria database"}, "values": {"electron_mass_mₑ": 6.3, "electron_masses_by_direction_mₑ": {"along c": 4.5, "along b": 6.0, "along a": 11}, "electron_density_of_states_mass_mₑ": 5.1, "effective_density_of_conduction_states_at_300_K_per_cm3": 2.9e+20, "conduction_bottom_at": "Γ", "distance_to_the_next_conduction_band_of_its_spin_eV": 3.11, "hole_mass_mₑ": 7.0, "hole_masses_by_direction_mₑ": {"along c": 4.5, "along a": 5.7, "along b": 33}, "hole_density_of_states_mass_mₑ": 6.6, "effective_density_of_valence_states_at_300_K_per_cm3": 4.2e+20, "valence_top_at": "zone-boundary point k = (1, 0, 0)", "distance_to_the_next_valence_band_of_its_spin_eV": 0.44}, "ground_state": {"method": "r²SCAN", "program": "dft", "energy_above_hull_meV_per_atom": 28, "magnetic_order": "antiferromagnetic"}, "notes_on_the_results": {"notes": ["The gap of these bands, 0.78 eV, is well under HSE06's, 2.53, so their edges may be other states than the real ones, or have other shapes.", "The remaining notes are on the crystal's structure and ground state.", "The crystal's relaxation moved far from the starting structure."], "on_the_method": {"known_error": "We have no test on magnets or on bands as narrow as its electrons' and holes', whose masses depend strongly on the functional, and whose real carriers often hop as small polarons."}}, "run_times": {"this_property": ["r²SCAN single point with band energies, 4 runs (12 atoms, 192 k-points, spin-polarised): from 8 s (bands at 48 k-points) to 43 s (bands at 320 k-points) on 16 vCPUs, summing to 82 s.", "BoltzTraP2, band interpolation and Boltzmann transport (12 atoms, 6 bands, 195 irreducible k-points): 5 s on 4 vCPUs (Intel Xeon).", "Together these used 22 vCPU-minutes."]}}